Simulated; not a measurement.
{"formula": "KAcSeS", "space_group": "R3m", "property": "band gap", "method": {"name": "HSE06, without phonons or spin–orbit coupling, but for the values that name the coupling", "program": "dft", "known_error": "In our tests on 150 semiconductors to which it gave 1 to 4 eV, HSE06 missed the measured gap by 0.3 eV on average, and was up to about 1 eV too narrow in ionic ones."}, "notes": ["The change that spin–orbit coupling makes to the gap is from HSE06 made self-consistent with it.", "In our tests on 16 gaps under 4 eV, HSE06 with the coupling was 0.2 eV narrower than measured on average, and it can be 1 eV narrower in an ionic crystal.", "Coordinates of k are in the reciprocal axes of the conventional cell."], "structure": {"cell": {"a": 4.48, "c": 22.297}, "sites": [["K", "3a", 0, 0, 0], ["Ac", "3a", 0, 0, 0.4951], ["Se", "3a", 0, 0, 0.2397], ["S", "3a", 0, 0, 0.7595]], "relaxed_in": "r²SCAN+rVV10", "starting_structure": "a calculated one from the Alexandria database"}, "values": {"band_gap_eV": 3.45, "gap_type": "indirect", "valence_top_at": "Γ", "conduction_bottom_at": "zone-boundary point k = (0, 0.5, 1)", "least_direct_gap_eV": 3.68, "least_direct_gap_at": "zone-boundary point k = (0, 0.5, 1)", "band_gap_with_spin_orbit_eV": 3.3, "least_direct_gap_with_spin_orbit_eV": 3.53}, "ground_state": {"method": "r²SCAN+rVV10", "program": "dft", "energy_above_hull_meV_per_atom": 3, "band_gap_eV": 2.93, "band_gap_with_spin_orbit_eV": 2.82, "magnetic_order": "none"}, "run_times": {"this_property": ["HSE06 single point with band energies (4 atoms, 75 k-points, bands at 3 k-points): 35 s on 16 vCPUs (Intel Xeon).", "HSE06 single point (4 atoms, 32 k-points): 13 s on 16 vCPUs (Intel Xeon).", "HSE06+SOC single point (4 atoms, 32 k-points): 97 s on 16 vCPUs (Intel Xeon).", "Together these used 39 vCPU-minutes."]}}